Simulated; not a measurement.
{"formula": "NiSn2F6", "space_group": "C2/c", "property": "band gap", "method": {"name": "HSE06, without phonons or spin–orbit coupling, but for the values that name the coupling", "program": "dft", "known_error": "In our tests on 44 magnetic insulators of 3d metals, HSE06 missed the measured gap, mostly an edge of absorption, by 0.7 eV on average, and was usually too wide."}, "notes": ["HSE06's band edges were sought on its k-mesh, at points where the ground state's bands lie at or near their edges, and where its own levels pointed to a narrower gap. So a place that symmetry doesn't fix is usually taken from those bands, and is only rough.", "Excitations within a partly filled d shell can absorb light far below this gap.", "That is with the moments along c, and is only an estimate, since a magnet's band edges may be other states in the two methods.", "Coordinates of k are in the reciprocal axes of the conventional cell.", "The remaining notes are on the crystal's structure and ground state.", "r²SCAN+U can choose the wrong magnetic order, or give one to a crystal that really has none."], "structure": {"cell": {"a": 9.562, "b": 11.498, "c": 5.409, "beta": 105.03}, "sites": [["Ni", "4e", 0, 0.0676, 0.25], ["Sn", "8f", 0.157, 0.3727, 0.1206], ["F", "8f", 0.0957, 0.389, 0.4669], ["F", "8f", 0.118, 0.0561, 0.6174], ["F", "8f", 0.1282, 0.1933, 0.175]], "relaxed_in": "r²SCAN+U (U = 2.4 eV on Ni)", "starting_structure": "a calculated one from the Alexandria database"}, "values": {"band_gap_eV": 4.33, "gap_type": "indirect", "valence_top_at": "near k = (0.63, 0, −0.34)", "conduction_bottom_at": "zone-boundary point k = (0, 0, 0.5)", "least_direct_gap_eV": 4.41, "least_direct_gap_at": "zone-boundary point k = (0, 0, 0.5)", "band_gap_with_spin_orbit_eV": 4.31, "sizes_of_the_largest_moments_within_atomic_spheres_μB": {"Ni": 1.76}}, "ground_state": {"method": "r²SCAN+U", "program": "dft", "energy_above_hull_meV_per_atom": 78, "band_gap_eV": 3.57, "band_gap_with_spin_orbit_eV": 3.55, "magnetic_order": "antiferromagnetic"}, "notes_on_the_results": {"notes": ["The gap with spin–orbit coupling is HSE06's, less the 0.02 eV that the coupling takes from the gap in r²SCAN+U on this structure."]}, "run_times": {"this_property": ["HSE06 single point with band energies (18 atoms, 24 k-points, bands at 4 k-points, spin-polarised): 91 s on 16 vCPUs (AMD EPYC)."]}}